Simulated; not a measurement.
{"formula": "ZrFeRu2C", "space_group": "P4/mmm", "property": "Mössbauer parameters", "of": {"nucleus": "99Ru"}, "method": {"name": "r²SCAN", "program": "dft", "known_error": "In our tests its isomer shifts missed 11 measured ones by 0.06 mm/s on average, of a range of 1.9."}, "notes": ["The parameters are for atoms at rest. Velocities are for the γ ray of 89.4 keV. The coupling is eQVzz, for the excited level's tabulated quadrupole moment Q of +231 mb (Stone, IAEA, INDC(NDS)-0833, 2021).", "The hyperfine field rests on the calculated magnetic order, leaves out its orbital and dipolar parts, which can be as large, and isn't given as a value. In our tests on two oxides, with parallel spins, it was 0.9 and 2.9 times the measured one.", "The isomer shift is against Ru metal, from the density at the nucleus by a straight line that is fitted to the measured shifts of 11 sites. Four of those are complex ions, which we calculated in salts of our own choice. We haven't compared this nucleus's calculated couplings with measured ones.", "The gradients are those of the magnetic state, whose order, uneven filling of the orbitals or slight distortion can give a site a gradient or an asymmetry that the structure's symmetry forbids.", "The remaining notes are on the crystal's structure and ground state.", "r²SCAN puts the magnetic metals Cr, Fe and Co too low in energy beside many of their compounds, so one that has been made can seem unstable, most of all where that element is among its competing phases.", "r²SCAN can give a metal moments that are too large, or that the real one lacks, and can choose the wrong order."], "values": {"sites": {"Ru": {"isomer_shift_mm_per_s": -0.22, "quadrupole_coupling_mm_per_s": -0.43, "Vzz_1e21_V_per_m2": -5.56, "asymmetry": 0.4, "Vzz_axis": "at right angles to c (towards a neighbouring C)", "contact_hyperfine_field_T": null}}}, "structure": {"cell": {"a": 4.087, "c": 3.898}, "sites": [["Zr", "1a", 0, 0, 0], ["Fe", "1c", 0.5, 0.5, 0], ["Ru", "2e", 0, 0.5, 0.5], ["C", "1d", 0.5, 0.5, 0.5]], "relaxed_in": "r²SCAN", "starting_structure": "a calculated one from the Alexandria database"}, "ground_state": {"method": "r²SCAN", "program": "dft", "energy_above_hull_meV_per_atom": 127, "magnetic_order": "antiferromagnetic"}, "notes_on_the_results": {"notes": ["At Ru the calculation gives a contact hyperfine field of zero.", "By Löwdin's projections, Ru's d orbitals hold 7.34 electrons, and dxy + dx²−y² − (dxz + dyz)/2 − dz² is +0.50, with z along the axis of Vzz. These counts move charge from anions to cations, so they compare only between sites with like neighbours, and to about 0.03 electron. A positive imbalance makes Vzz more positive, but uneven p orbitals, which aren't counted, often outweigh it."]}, "run_times": {"this_property": ["r²SCAN single point with electric field gradients, 2 runs (10 atoms, spin-polarised): 80 s (1,408 k-points) and 84 s (2,940 k-points) on 16 vCPUs (Intel Xeon).", "r²SCAN single point (10 atoms, 648 k-points, spin-polarised): 59 s on 4 vCPUs (AMD EPYC).", "Together these used 48 vCPU-minutes."]}}